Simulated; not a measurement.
{"formula": "Ir5Pt", "space_group": "Cmmm", "property": "plasma frequency and Fermi velocity", "method": {"name": "r²SCAN", "program": "The DFT code and BoltzTraP2 26.3.1", "known_error": "In our tests on 28 metals, its plasma frequencies missed the measured ones by 13% in the median and were mostly too high, most of all in the magnets Fe and FeSn, at 1.7 and 2.6 times the measured."}, "notes": ["BoltzTraP2 interpolated the bands from 2508 irreducible k-points. The sums over the Fermi surface are at 300 K, without spin–orbit coupling. The plasma frequency is Drude's, unscreened. All electrons are taken to have one mean free path λ, which isn't calculated. Correlations that make electrons heavier are left out."], "caution": "The crystal's structure or ground state is in some doubt; see the notes after the results.", "structure": {"cell": {"a": 3.856, "b": 11.606, "c": 3.857}, "sites": [["Ir", "2a", 0, 0, 0], ["Ir", "4i", 0, 0.3314, 0], ["Ir", "4j", 0, 0.1708, 0.5], ["Pt", "2c", 0.5, 0, 0.5]], "relaxed_in": "r²SCAN", "starting_structure": "a calculated one from the Alexandria database"}, "values": {"plasma_frequency_eV": 8.07, "rms_fermi_velocity_1e5_m_per_s": 6.16, "resistivity_times_mean_free_path_1e-16_ohm_m2": 4.99, "lowest_plasma_frequency_eV": 7.44, "highest_plasma_frequency_eV": 8.56, "resistivity_times_mean_free_path_along_best_axis_1e-16_ohm_m2": 4.55, "resistivity_times_mean_free_path_along_worst_axis_1e-16_ohm_m2": 5.71}, "ground_state": {"method": "r²SCAN", "program": "dft", "energy_above_hull_meV_per_atom": 46, "magnetic_order": "none"}, "notes_on_the_results": {"notes": ["The plasma frequency is 8.56 eV along c, 8.17 along a and 7.44 along b, with a root mean square of 8.07. On their own k-mesh, these sums have 0.95 states per eV and atom at the Fermi level.", "The resistivity times λ is 4.55 × 10⁻¹⁶ Ω m² along c, 4.86 along a and 5.71 along b, with a harmonic mean of 4.99.", "The remaining notes are on the crystal's structure and ground state.", "Another structure of this formula, one from Alexandria in space group P4/mmm, lies 16 meV per atom below the crystal."]}, "run_times": {"this_property": ["r²SCAN single point with band energies, 4 runs (6 atoms, 480 k-points): from 19 s to 52 s (both of those: bands at 320 k-points) on 4 vCPUs, summing to 2.1 min.", "r²SCAN single point with band energies, 4 runs (6 atoms, 480 k-points): from 7 s (bands at 375 k-points) to 12 s (bands at 1,254 k-points) on 16 vCPUs (AMD EPYC), summing to 37 s.", "BoltzTraP2, band interpolation and Boltzmann transport, 4 runs (6 atoms, 9 bands): from 9 s (149 irreducible k-points) to 51 s (2,508 irreducible k-points) on 4 vCPUs (AMD EPYC), summing to 89 s.", "Together these used 24 vCPU-minutes."]}}